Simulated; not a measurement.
{"material": "amorphous Sr₀.₉Si₀.₁O₁.₁ on GaN", "family": "amorphous insulators on GaN and silicon carbide", "design": {"channel": "GaN", "host": "Sr", "guest": "Si", "share": 0.1, "nitrogen": 0}, "what": "one cell of amorphous Sr₀.₉Si₀.₁O₁.₁", "formula": "Sr44O54Si5", "method": "Quenched from the melt with the learned potential PET-MAD, which also gave the vibrations, and relaxed with its cell in r²SCAN (our DFT code). The gap with vibrations is from one snapshot, so its difference from the gap at rest is noisy. A gap is at Γ. It passes over one filled level for every 20 anions, and up to as many empty ones that are spread over fewer than ten atoms. Our DFT code is version 0.2.0, and VASP is version 6.6.1, in our patched build r10. PET-MAD gives forces in two ways, as the gradient of its energy and by a quicker direct prediction, which needn't agree with it. This cell was quenched with the gradient, and the glasses in the method's own check against measurements with the direct forces. The optical permittivity is from r²SCAN in VASP.", "check_against_measurements": {"summary": "Barriers for holes were compared with 18 photoemission values from three groups, mostly of simple oxides on GaN. A change of insulator within one group's values was 0.63 eV off, against 1.03 eV for predicting no change, but among the metal oxides alone it was hardly better than predicting no change. Barriers for electrons failed the same check (1.6 eV off, no better than no change), and oxynitrides, the interface's own dipole and the other properties are unchecked.", "properties": {"barrier for holes": {"bar": "missed, with an error in a change of 0.63 eV, where 0.5 was allowed and predicting no change gives 1.03", "least_change_taken_as_resolved": "0.65 eV"}}, "failed": {"barrier for electrons": "an error in a change of 1.63 eV, against a bar of 0.50 and 1.60 for predicting no change"}}, "known_limit": "Against 12 measured cases on GaN and SiC, ten of this method's conduction edges were within about 0.8 eV, as often high as low. MgO's was about 3 eV too low, and that of an oxide of Al and Ti 1.5 eV too high. So a change in the barrier for electrons between insulators was no better than predicting none.", "caveats": ["By our own rule, a cell is partly crystallised if its cations' strongest Bragg peak is over half a perfect crystal's. Glassy ones have 0.15 to 0.4 of it, and some lie between.", "The hybrid's gaps of these glasses can miss those of real films by about 2 eV either way. Silica's is 9.9 eV against a measured 8.9 (Afanas'ev and Stesmans, 2000), and MgO's barriers on GaN are 2.3 eV for holes and 0.1 for electrons, against a measured 1.2 and 2.8 (Supardan and colleagues, 2019)."], "quench_ps": 13.8, "partly_crystallised": false, "density_g_cm3": 4.152, "optical_permittivity_zz": 3.152, "gap_ev": {"r2scan": 2.732, "hse06": 3.69, "dielectric_dependent_pbe0": 4.986, "dielectric_dependent_pbe0_with_vibrations": 4.838}, "cations": {"Si": {"anions_around": 4.0, "median_bond_angstrom": 1.641}, "Sr": {"anions_around": 5.318, "median_bond_angstrom": 2.506}}, "largest_force_left_ev_angstrom": 0.04, "structure_from_learned_potential": {"lattice_angstrom": [[12.504, 0.0, 0.0], [0.0, 12.504, 0.0], [0.0, 0.0, 12.504]], "sites_fractional": [["Si", 0.1162, 0.0604, 0.6346], ["Sr", 0.8347, 0.2023, 0.0075], ["O", 0.2679, 0.5062, 0.505], ["Sr", 0.8762, 0.4583, 0.5709], ["O", 0.124, 0.1797, 0.5789], ["O", 0.2149, 0.7662, 0.4294], ["O", 0.6673, 0.5194, 0.9874], ["Sr", 0.2407, 0.6024, 0.0765], ["O", 0.9169, 0.6427, 0.6162], ["O", 0.4463, 0.5949, 0.085], ["Si", 0.4431, 0.5997, 0.215], ["O", 0.3385, 0.5452, 0.8216], ["Sr", 0.4562, 0.0975, 0.3206], ["O", 0.9617, 0.256, 0.1602], ["Sr", 0.8004, 0.9772, 0.4569], ["Sr", 0.5621, 0.1021, 0.0633], ["Sr", 0.4106, 0.3625, 0.3205], ["Sr", 0.6299, 0.2049, 0.5484], ["O", 0.1591, 0.9779, 0.2639], ["O", 0.0142, 0.0147, 0.0393], ["Sr", 0.7049, 0.4106, 0.8315], ["O", 0.1255, 0.9735, 0.5398], ["Sr", 0.9471, 0.0642, 0.2168], ["O", 0.0411, 0.4388, 0.7218], ["O", 0.7909, 0.8061, 0.5569], ["Sr", 0.9078, 0.1898, 0.5778], ["Sr", 0.2045, 0.4189, 0.8536], ["O", 0.8315, 0.058, 0.8784], ["O", 0.774, 0.3168, 0.467], ["O", 0.2945, 0.3242, 0.707], ["O", 0.3315, 0.5467, 0.2591], ["Si", 0.5216, 0.8772, 0.8267], ["O", 0.1621, 0.429, 0.1186], ["Sr", 0.4592, 0.8119, 0.072], ["O", 0.2784, 0.7938, 0.0318], ["Sr", 0.7115, 0.2038, 0.287], ["Sr", 0.5284, 0.9547, 0.5698], ["Sr", 0.5016, 0.5761, 0.8957], ["O", 0.0037, 0.309, 0.8914], ["O", 0.2169, 0.0466, 0.7158], ["O", 0.9058, 0.5494, 0.1864], ["Sr", 0.8508, 0.9265, 0.7258], ["Sr", 0.0518, 0.8794, 0.3984], ["O", 0.5228, 0.2356, 0.2081], ["O", 0.9404, 0.718, 0.4235], ["O", 0.5389, 0.7645, 0.8929], ["Sr", 0.1692, 0.4533, 0.3188], ["Sr", 0.6257, 0.7017, 0.6326], ["O", 0.8734, 0.7918, 0.8648], ["O", 0.5378, 0.5262, 0.2668], ["O", 0.4716, 0.7676, 0.547], ["Sr", 0.1527, 0.3694, 0.5802], ["Sr", 0.0563, 0.1117, 0.8771], ["Sr", 0.7289, 0.6986, 0.9303], ["Sr", 0.1071, 0.6374, 0.5356], ["Sr", 0.6489, 0.4537, 0.4138], ["Sr", 0.7151, 0.5719, 0.1658], ["O", 0.4038, 0.8825, 0.7705], ["O", 0.7434, 0.0735, 0.1367], ["Sr", 0.9931, 0.4701, 0.0362], ["O", 0.7565, 0.0758, 0.622], ["O", 0.1177, 0.5895, 0.9331], ["Sr", 0.9969, 0.6564, 0.7968], ["O", 0.3641, 0.0151, 0.4679], ["O", 0.6294, 0.0582, 0.4009], ["Sr", 0.6612, 0.0969, 0.7981], ["O", 0.5264, 0.9782, 0.9133], ["O", 0.4814, 0.9661, 0.1882], ["Sr", 0.9044, 0.3857, 0.2936], ["Sr", 0.4093, 0.4624, 0.6512], ["Sr", 0.1606, 0.2441, 0.1261], ["Sr", 0.6764, 0.9109, 0.23], ["O", 0.0028, 0.0524, 0.6965], ["O", 0.6212, 0.887, 0.742], ["O", 0.5004, 0.1235, 0.6813], ["Sr", 0.5854, 0.3747, 0.0936], ["O", 0.153, 0.7349, 0.6925], ["O", 0.2423, 0.271, 0.3176], ["O", 0.8601, 0.3265, 0.7255], ["O", 0.8621, 0.9035, 0.2852], ["O", 0.4967, 0.3351, 0.4863], ["Sr", 0.3692, 0.6519, 0.4365], ["Si", 0.8511, 0.6966, 0.5168], ["Si", 0.9497, 0.3867, 0.8002], ["Sr", 0.1476, 0.1218, 0.3949], ["O", 0.7183, 0.3877, 0.235], ["O", 0.7424, 0.7635, 0.1136], ["O", 0.4462, 0.7235, 0.2551], ["O", 0.5928, 0.5307, 0.7257], ["O", 0.948, 0.0958, 0.4091], ["O", 0.8865, 0.485, 0.8606], ["Sr", 0.9085, 0.7316, 0.2286], ["Sr", 0.3492, 0.185, 0.5877], ["O", 0.7582, 0.6073, 0.4836], ["O", 0.0224, 0.4384, 0.449], ["Sr", 0.324, 0.8806, 0.3198], ["Sr", 0.2749, 0.8655, 0.6065], ["Sr", 0.1915, 0.9609, 0.0737], ["Sr", 0.8541, 0.9237, 0.0062], ["Sr", 0.3601, 0.0802, 0.8339], ["Sr", 0.2633, 0.7206, 0.8418], ["O", 0.2343, 0.1279, 0.9769], ["O", 0.6487, 0.2514, 0.9495]]}, "structure_after_r2scan": {"lattice_angstrom": [[12.475, 0.103, 0.249], [0.103, 12.428, -0.225], [0.249, -0.225, 12.544]], "sites_fractional": [["Si", 0.1186, 0.0619, 0.6367], ["Sr", 0.8251, 0.2053, 0.0157], ["O", 0.2805, 0.4986, 0.4874], ["Sr", 0.8734, 0.4626, 0.5713], ["O", 0.1266, 0.1809, 0.5825], ["O", 0.2182, 0.7677, 0.4286], ["O", 0.671, 0.5113, 0.9914], ["Sr", 0.2541, 0.5892, 0.0566], ["O", 0.9186, 0.6508, 0.6088], ["O", 0.4627, 0.586, 0.0881], ["Si", 0.4399, 0.6008, 0.2157], ["O", 0.3385, 0.5428, 0.8483], ["Sr", 0.4572, 0.1023, 0.3303], ["O", 0.9572, 0.2519, 0.1631], ["Sr", 0.7981, 0.9786, 0.4562], ["Sr", 0.557, 0.1035, 0.0694], ["Sr", 0.3969, 0.3739, 0.3421], ["Sr", 0.6296, 0.2086, 0.5561], ["O", 0.1567, 0.9764, 0.2611], ["O", 0.0112, 0.0022, 0.0389], ["Sr", 0.7034, 0.4002, 0.8341], ["O", 0.1315, 0.9722, 0.541], ["Sr", 0.9472, 0.0618, 0.2179], ["O", 0.0405, 0.4442, 0.7163], ["O", 0.7887, 0.81, 0.5521], ["Sr", 0.9095, 0.1879, 0.5822], ["Sr", 0.1975, 0.4169, 0.8482], ["O", 0.8304, 0.0617, 0.8815], ["O", 0.7728, 0.3186, 0.4654], ["O", 0.2898, 0.3377, 0.6965], ["O", 0.3224, 0.5534, 0.2479], ["Si", 0.5271, 0.8722, 0.8288], ["O", 0.1591, 0.4268, 0.1062], ["Sr", 0.4677, 0.8096, 0.0708], ["O", 0.2882, 0.7865, 0.0307], ["Sr", 0.7047, 0.2094, 0.2889], ["Sr", 0.532, 0.9518, 0.5704], ["Sr", 0.5097, 0.5733, 0.8964], ["O", 0.0005, 0.3171, 0.885], ["O", 0.2183, 0.0492, 0.7166], ["O", 0.9003, 0.5514, 0.1864], ["Sr", 0.8523, 0.9256, 0.723], ["Sr", 0.0508, 0.8842, 0.4005], ["O", 0.5203, 0.2401, 0.2178], ["O", 0.943, 0.7202, 0.4145], ["O", 0.5552, 0.7591, 0.8874], ["Sr", 0.1614, 0.4613, 0.3031], ["Sr", 0.6301, 0.7003, 0.6382], ["O", 0.875, 0.7937, 0.8561], ["O", 0.5251, 0.5309, 0.2831], ["O", 0.4758, 0.7614, 0.5535], ["Sr", 0.1553, 0.3727, 0.5661], ["Sr", 0.0492, 0.1091, 0.8816], ["Sr", 0.747, 0.6799, 0.9261], ["Sr", 0.1076, 0.6385, 0.525], ["Sr", 0.6451, 0.4564, 0.4185], ["Sr", 0.7095, 0.5766, 0.1704], ["O", 0.4068, 0.8727, 0.78], ["O", 0.7385, 0.0749, 0.1384], ["Sr", 0.9911, 0.4754, 0.0311], ["O", 0.7563, 0.0798, 0.6255], ["O", 0.111, 0.5955, 0.9326], ["Sr", 0.0035, 0.6563, 0.7881], ["O", 0.3676, 0.0114, 0.4711], ["O", 0.6289, 0.0618, 0.4057], ["Sr", 0.658, 0.0942, 0.8026], ["O", 0.5267, 0.9733, 0.9192], ["O", 0.4813, 0.9676, 0.1919], ["Sr", 0.8992, 0.392, 0.2944], ["Sr", 0.4132, 0.4638, 0.6472], ["Sr", 0.1582, 0.2419, 0.127], ["Sr", 0.6749, 0.9124, 0.2305], ["O", 0.0036, 0.0543, 0.6997], ["O", 0.6226, 0.8898, 0.7384], ["O", 0.497, 0.1191, 0.6889], ["Sr", 0.5752, 0.3807, 0.1026], ["O", 0.164, 0.7247, 0.6862], ["O", 0.2322, 0.2766, 0.3163], ["O", 0.8609, 0.3312, 0.7225], ["O", 0.8575, 0.9053, 0.2822], ["O", 0.4964, 0.3353, 0.4947], ["Sr", 0.3756, 0.655, 0.4348], ["Si", 0.853, 0.6994, 0.5098], ["Si", 0.948, 0.3938, 0.7957], ["Sr", 0.1483, 0.1223, 0.3956], ["O", 0.714, 0.3923, 0.2372], ["O", 0.7472, 0.7619, 0.1086], ["O", 0.4451, 0.7274, 0.2529], ["O", 0.5982, 0.522, 0.7236], ["O", 0.9559, 0.0847, 0.4141], ["O", 0.8816, 0.4955, 0.8574], ["Sr", 0.9169, 0.7356, 0.2178], ["Sr", 0.3448, 0.1783, 0.6011], ["O", 0.762, 0.6075, 0.4805], ["O", 0.023, 0.4468, 0.4455], ["Sr", 0.3227, 0.8825, 0.3147], ["Sr", 0.2777, 0.8623, 0.605], ["Sr", 0.1889, 0.9527, 0.0709], ["Sr", 0.8474, 0.923, 0.0029], ["Sr", 0.3596, 0.0659, 0.84], ["Sr", 0.2646, 0.7212, 0.8419], ["O", 0.2277, 0.1204, 0.9785], ["O", 0.6417, 0.2493, 0.955]]}, "run_times": ["r²SCAN and HSE06 on the channel's crystal in our DFT code (4 atoms): 11 s on 16 vCPUs (Intel Xeon).", "melt and quench of the insulator on the channel with PET-MAD, 10 runs (284 atoms): 746 to 1,723 s each on 16 vCPUs (AMD EPYC, Intel Xeon).", "r²SCAN relaxation of the stack in our DFT code, 10 runs (374 atoms): 569 to 1,271 s each on 16 vCPUs (AMD EPYC, Intel Xeon).", "melt, quench and vibrations of the glass with PET-MAD, on its energy's gradient, 6 runs (103 atoms): 3,104 to 3,856 s each on 4 vCPUs (AMD EPYC).", "r²SCAN relaxation of the glass in our DFT code, 6 runs (103 atoms): 113 to 494 s each on 16 vCPUs (AMD EPYC).", "levels of the glass in our DFT code, once with HSE06 and twice with dielectric-dependent PBE0, 6 runs (103 atoms): 228 to 914 s each on 16 vCPUs (AMD EPYC, Intel Xeon)."]}